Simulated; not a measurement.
{"formula": "CaCN2", "space_group": "R-3m", "property": "point defect", "of": {"defect": "La on Ca's site"}, "method": {"name": "r²SCAN supercell at one k-point, searched from several starting structures in PBEsol, corrected for its size, and set against HSE06's band edges", "program": "VASP 6.6.1, with our DFT code for the band edges and the permittivity, and pydefect 0.10.1 for the correction", "known_error": "Twenty donors' levels were 0.15 eV from measured ones on average, but the seven deeper than 0.1 eV were 0.4 off and the worst 1.4; formation energies were 0.5 eV off for Schottky and Frenkel pairs, nearly all in halides, and a like calculation of neutral oxygen vacancies was 0.8 eV off."}, "notes": ["Charges from +1 to −3 were calculated, in a supercell of 64 atoms whose images lie 9.8 Å apart. There, at one mean-value k-point, away from Γ, VASP relaxed 17 defect structures with PBEsol, and then, with r²SCAN, the best at each charge that the defect held. A relaxation stops, often at its first step in the second functional, once it is predicted to gain under 4 meV more in the first or 8 meV in the second, and that gain is counted. One that runs out of steps may have up to 50 meV left. The size correction (after Kumagai and Oba) uses a static permittivity of 6.1 to 10.3 by axis.", "Where La has a partly filled d or f shell, its levels are less sure, since r²SCAN misplaces such a shell.", "This La has its usual valence at a charge of +1, so at −1 the last electrons may be trapped on the host's atoms beside it. Only the nearest neighbours are listed, so longer bonds may be left out. HSE06 often makes so wide a gap too narrow, by a few tenths of an eV or, in the widest, by over 2 eV, so levels may lie further from one edge or both than is given, and one just inside the true gap may be missed. The edges' error also passes into the formation energies of charged states, and of those with a shallow or localised carrier.", "The remaining notes are on the crystal's structure and ground state.", "The gap in r²SCAN is typically 20 to 30% too narrow, by our tests."], "values": {"host_band_gap_eV": 4.82, "stable_charges": [1, -1], "further_charges_may_be_stable": true, "transition_levels": [{"charges": "+1/-1", "above_valence_band_eV": 3.86, "below_conduction_band_eV": 0.96}], "formation_energy_with_fermi_level_at_valence_band_top_eV": {"+1": -2.36, "0": 1.54, "-1": 5.36, "-2": 10.47, "-3": 15.13}, "formation_energy_with_fermi_level_in_mid_gap_eV": 0.05, "growth_for_these_energies": {"favours_the_defect": "most", "chemical_potentials_from_elements_at_0_K_eV": {"La": -2.03, "Ca": -2.04}, "in_equilibrium_with": ["elemental C", "N₂ gas at 1000 K and 1 bar", "solid LaN from our own calculations"]}, "capture_of_a_carrier": {"charge_before": -1, "captures": "hole", "zero_phonon_line_eV": 3.82, "relaxation_energy_eV": 1.07, "mean_phonon_energy_meV": 94, "huang_rhys_factor": 11.4, "classical_barrier_to_nonradiative_capture_eV": 1.76, "emission_peak_if_radiative_eV": 2.75, "emission_width_at_300_K_eV": 0.77}}, "structure": {"cell": {"a": 3.683, "c": 14.795}, "sites": [["Ca", "3a", 0, 0, 0], ["C", "3b", 0, 0, 0.5], ["N", "6c", 0, 0, 0.417]], "relaxed_in": "r²SCAN", "starting_structure": "a measured one from the Crystallography Open Database"}, "ground_state": {"method": "r²SCAN", "program": "our DFT code", "energy_above_hull_meV_per_atom": 0, "magnetic_order": "none"}, "notes_on_the_results": {"notes": ["Aligned by the mean electrostatic potential, HSE06's valence-band top lies 0.49 eV below r²SCAN's, and its conduction-band bottom 0.34 eV above r²SCAN's, whose gap is 3.99 eV with the supercell's settings. Unless it is said below, a deep level stays put while those edges move, so its depth changes by that edge's shift.", "The level (+1/−1) takes more than one electron at once, but there the charge 0 lies 0.04 eV higher, so near that a negative U isn't shown.", "At a charge of +1, it has 6 N at 2.51 Å, where Ca had 6 N at 2.46 Å. At a charge of −1, it has 6 N at 2.40 to 2.78 Å and 1 C at 2.54 Å, where Ca had 6 N at 2.46 Å, and lies 0.4 Å off the site.", "At a charge of −3 it or the atoms near it can rearrange, but the best such structure that was found misses being stable by 0.13 eV where it comes nearest: it has 6 N at 2.43 to 2.85 Å and 2 C at 2.57 Å, where Ca had 6 N at 2.46 Å, and lies 0.7 Å off the site.", "At a charge of −1 the defect can capture a hole from the valence-band top, which frees 3.82 eV. The atoms then move, by 1.9 amu^½ Å in mass-weighted distance, and give 1.07 eV to phonons, so the emission peaks at 2.75 eV. Of that relaxation, 0.31 eV is the correction for the cell's size, mostly for the ions' polarisation beyond it. The motion and its forces are only those within the cell. By the forces that set off that motion, the phonons' mean energy is 94 meV, and so the Huang–Rhys factor is 11. That makes the band 0.75 eV wide at half its height in the cold, and 0.77 eV at 300 K. The two states' parabolas cross 1.8 eV up, which is the classical barrier to capture without light. Any error in HSE06's gap passes into these energies. This capture is at the level (0/−1), 3.82 eV above the valence-band top and 1.00 eV below the conduction-band bottom. That isn't among the levels above, since the state at a charge of 0 misses being stable by 0.04 eV where it comes nearest. In that state, with one unpaired electron and 74% of the atoms' spin on one La, one C and one N, it has 6 N at 2.48 to 2.66 Å and 1 C at 2.80 Å, where Ca had 6 N at 2.46 Å, and lies 0.3 Å off the site. Stiff modes rule the phonons' mean energy, so the Huang–Rhys factor is a lower bound. The hole is taken from its band's edge, though by this method it first traps itself in this crystal, by 0.17 eV, which would lower the zero-phonon line by as much. In our tests in GaN, this method's emission peaks were 0.15 to 0.9 eV too low.", "N₂ is taken as no richer than at 1000 K and 1 bar, and all else is at 0 K. With the Fermi level less than 2.36 eV above the valence-band top its energy is below zero, so it would form until it had pushed the Fermi level back."]}, "run_times": {"this_property": ["Our DFT code, r²SCAN single point (4 atoms, 196 k-points): 3 s on 4 vCPUs (AMD EPYC).", "Our DFT code, HSE06 single point with band energies (4 atoms, 108 k-points, bands at 3 k-points): 8 s on 16 vCPUs (AMD EPYC).", "Our DFT code, r²SCAN single point with band energies (4 atoms, 320 k-points, bands at 4 k-points): 5 s on 4 vCPUs (AMD EPYC).", "Our DFT code, r²SCAN DFPT Γ-point phonons, permittivity and Born charges with their ground state (4 atoms, 196 k-points, further k-points of its own for the field's response): 13 s on 4 vCPUs (AMD EPYC).", "pydefect, finite-size charge corrections, 19 runs: 2 to 4 s each on 4 vCPUs, summing to 48 s.", "Its runs, timed or not, include those on the perfect crystal, and any on an element, but not those behind its hull of competing phases."]}}